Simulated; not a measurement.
{"material": "amorphous SiO₂/largely crystalline HfO₂ with an oxide layer of 75% Tb and 25% Ti", "family": "dipole layers between amorphous silica and largely crystalline hafnia", "design": {"dopant": "Ti", "codopant": "Tb", "share": 75}, "added_cations_1e14_per_cm2": {"Tb": 5.44, "Ti": 1.81}, "method": "Learned potentials made this structure. NEP89 quenched the two films, and PET-MAD relaxed them, and then, with every mass set to 25 u, melted the middle of the stack at 5000 K, held it at 3200 K for 4.5 ps, cooled it to 1400 K in 9 ps and then to 100 K, and relaxed it. r²SCAN in our DFT code at 500 eV (PAW, Γ point, dipole correction) then relaxed it for up to 12 steps, towards 0.12 eV/Å. Atoms tagged 0 stayed where the potentials put them, and those tagged 2 moved as one body. The undoped stacks' and crystalline oxides' values were calculated beforehand in our DFT code, with the same PAW files. A threshold shift is the vacuum step of a blank, which is the same stack with a layer of HfO₂, less this stack's. The learned potential is poor for open 4f shells, so it melted Y in place of Tb, and only the DFT relaxation tells the two apart. There Tb is trivalent, with its 4f electrons held in the core, so their levels are left out of the gap.", "check_against_measurements": "This method missed its check: for six elements, differences between mean shifts were 0.32 V off, where 0.25 was allowed and predicting no change gives 0.44. That supports a large change's direction, and not its size. The other quantities are unchecked. No measured shift was compared for Tb. Measured with Ti alone, in other stacks: about +0.25 V for 1 nm of its oxide (Maeng et al., Applied Physics Letters 96, 082905, 2010).", "limits": "There is no silicon channel, gate metal or fixed charge, and the layer was put at the interface by hand. The potentials have no explicit long-range electrostatics. PET-MAD's energies favour large dipoles more than r²SCAN's do, so it probably exaggerates differences between layers. The slab's free faces can set its gap. The melt's height is fixed by an assumed volume for each oxide, which the added thickness mostly repeats.", "note": "This is one small glass. Its step scatters from glass to glass by 0.6 to 1.2 V, depending on the layer, so only the mean of many is a prediction. A state's shares are as our DFT code divides it among the atoms, and another division would give other shares.", "caution": "Some of these results are doubtful; see the notes after them.", "zero_of_the_shifts": "The blank only adds HfO₂ to HfO₂, which should shift nothing, yet its vacuum step lies 0.26 ± 0.05 V from that of the stack with no layer, for an unknown cause. So the zero of these shifts is unsure by about that much, and those from the blank were mostly more negative than the measured ones. This layer's mean shift is negative from the blank and positive from the stack with no layer, so the calculation doesn't show which way it moves a threshold.", "threshold_shift_of_all_cells_V": {"mean": -0.257, "standard_error": 0.068, "cells": 128, "mean_from_the_stack_with_no_layer": 0.008}, "r2SCAN": {"vacuum_step_hafnia_less_silica_eV": -1.604, "slab_gap_eV": 3.275, "highest_filled_state_shares": {"O": 0.96, "Si": 0.01, "Hf": 0.02, "Tb": 0.01, "Ti": 0.0}, "lowest_empty_state_shares": {"O": 0.17, "Si": 0.0, "Hf": 0.03, "Tb": 0.01, "Ti": 0.8}, "threshold_shift_V": -0.023, "largest_force_left_eV_per_angstrom": 0.121, "dopants": {"Tb": {"effective_coordination_number": 5.78, "oxygen_bond_angstrom": 2.324, "share_of_its_oxygens_on_Si": 0.44, "share_of_its_oxygens_on_Hf": 0.67}, "Ti": {"effective_coordination_number": 4.04, "oxygen_bond_angstrom": 1.886, "share_of_its_oxygens_on_Si": 0.0, "share_of_its_oxygens_on_Hf": 0.62}}, "Si_O_Si_bridges": 40, "oxygens_on_one_Si": 16, "O_O_bonds": 0}, "structure_from_the_learned_potentials": {"cell_angstrom": [10.5, 10.5, 29.0], "elements": "O O O Si O Si Si Si O O O O O O Si O Si Si O O O O O O Si O Si O O Si Si Si O Si O O O Si Si O O O O O O O O Si O O O Si O Si O O O O O O Si O Si O Si O Si O Si O Si O O O O O O O Hf O O O O O O Hf Hf Hf O Hf O Hf O O Hf O O O O O O O O O O Hf O O Hf O O O O Hf O Hf Hf O O O O Hf O Hf O O Hf O O O Hf Hf O O Hf Hf Hf Hf O Hf Hf O O Hf Tb O O O O Ti O Tb O O Tb O O O Tb Ti Tb O O Tb O", "tags": "101000111111111001111000110001010101111100111011101011100000001001110000112112112122122211111222121211211222112211112222212112211111212222212221111111111111111111111", "positions_angstrom": [[1.978, 8.523, 11.992], [4.009, 0.845, 5.769], [0.905, 0.489, 11.757], [4.506, 9.771, 5.884], [3.148, 3.468, 6.236], [2.521, 4.906, 6.833], [3.194, 4.999, 9.823], [8.996, 2.952, 9.298], [5.033, 0.022, 12.224], [8.106, 6.54, 13.316], [1.162, 3.19, 12.285], [9.807, 1.71, 13.313], [2.137, 5.854, 10.727], [1.705, 2.681, 14.826], [6.36, 0.64, 12.978], [4.399, 2.02, 8.129], [7.486, 9.611, 6.076], [4.027, 2.156, 9.717], [5.792, 1.275, 14.346], [2.971, 3.384, 9.986], [4.262, 8.368, 10.804], [7.993, 0.663, 5.934], [10.472, 0.589, 6.319], [8.596, 8.468, 5.661], [4.606, 9.986, 10.765], [6.479, 7.01, 11.453], [9.773, 7.464, 6.217], [3.448, 8.718, 5.173], [9.188, 4.302, 8.347], [1.194, 9.724, 12.757], [3.411, 1.947, 6.832], [6.713, 5.936, 12.773], [0.634, 7.739, 5.328], [0.135, 1.952, 11.948], [2.069, 1.305, 7.49], [2.046, 10.236, 14.066], [0.129, 6.763, 12.221], [9.921, 0.444, 18.9], [1.695, 3.866, 13.642], [7.617, 3.325, 10.025], [2.666, 6.396, 6.125], [0.243, 10.16, 8.714], [9.016, 8.712, 10.142], [5.247, 2.642, 10.651], [3.169, 4.463, 13.417], [9.349, 5.873, 6.144], [5.894, 9.94, 9.759], [1.329, 7.2, 11.21], [0.963, 7.851, 9.809], [8.902, 1.745, 8.213], [7.133, 1.759, 12.109], [9.834, 4.478, 6.858], [4.594, 5.622, 10.401], [6.662, 3.076, 11.278], [9.974, 2.441, 10.518], [1.863, 9.152, 7.013], [10.144, 7.732, 7.794], [6.03, 9.548, 5.303], [9.42, 3.087, 6.053], [0.948, 4.583, 7.007], [9.185, 1.55, 6.612], [3.348, 5.159, 8.19], [5.232, 7.098, 10.373], [7.209, 9.273, 7.638], [2.166, 7.961, 5.899], [7.029, 2.841, 17.778], [10.248, 8.657, 9.127], [6.67, 4.404, 12.212], [1.078, 0.036, 7.374], [4.611, 9.432, 7.482], [5.838, 8.989, 8.436], [5.655, 7.423, 8.825], [2.51, 3.222, 18.23], [9.46, 6.52, 15.811], [1.653, 4.155, 23.775], [3.974, 7.322, 16.333], [8.351, 0.514, 19.237], [4.092, 0.646, 23.825], [3.771, 5.944, 14.715], [8.611, 5.911, 17.922], [1.688, 2.408, 21.818], [8.23, 0.998, 15.875], [1.652, 0.655, 23.771], [6.905, 7.649, 23.775], [7.173, 4.46, 15.617], [5.53, 4.149, 22.301], [0.281, 4.151, 22.299], [8.198, 5.898, 23.399], [0.844, 4.183, 20.171], [7.157, 2.647, 19.768], [2.818, 0.617, 19.475], [1.838, 5.976, 19.728], [9.727, 3.16, 16.15], [4.095, 4.148, 23.825], [5.529, 0.647, 22.302], [9.342, 0.65, 23.827], [4.593, 1.926, 16.904], [1.69, 9.399, 21.817], [0.376, 0.511, 20.261], [9.345, 4.15, 23.825], [7.264, 9.844, 13.383], [8.287, 7.988, 19.198], [9.661, 2.402, 22.009], [5.512, 6.191, 13.823], [8.229, 4.267, 19.994], [8.196, 9.397, 23.401], [9.666, 9.403, 22.011], [4.413, 2.397, 22.012], [6.885, 9.47, 19.676], [3.564, 5.663, 18.785], [6.94, 5.9, 21.816], [9.664, 5.9, 22.006], [3.073, 7.739, 20.021], [3.916, 0.323, 17.779], [5.606, 3.896, 20.014], [2.582, 8.873, 15.799], [8.195, 2.4, 23.402], [4.414, 9.396, 22.009], [6.941, 9.394, 21.818], [6.904, 4.152, 23.772], [1.654, 7.648, 23.769], [0.22, 7.015, 14.31], [1.69, 5.896, 21.813], [9.984, 7.485, 17.706], [0.592, 8.323, 16.069], [4.415, 5.897, 22.009], [0.278, 0.653, 22.302], [5.832, 7.642, 20.091], [0.835, 5.03, 14.447], [5.917, 0.734, 20.172], [1.783, 9.252, 19.692], [1.523, 2.334, 19.621], [9.346, 7.648, 23.822], [2.255, 0.46, 16.508], [0.281, 7.649, 22.297], [5.533, 7.647, 22.302], [2.945, 5.897, 23.397], [2.944, 2.399, 23.4], [4.094, 7.647, 23.826], [7.361, 6.055, 19.552], [2.946, 9.396, 23.399], [6.938, 2.398, 21.819], [6.901, 0.648, 23.772], [4.438, 7.438, 18.381], [4.703, 3.987, 17.825], [7.214, 7.871, 16.09], [2.856, 8.911, 17.911], [2.269, 7.304, 14.387], [6.068, 6.011, 17.937], [7.958, 2.852, 16.209], [0.504, 7.596, 20.029], [6.621, 9.902, 15.644], [4.396, 9.945, 15.737], [0.004, 9.543, 18.309], [8.495, 8.376, 12.146], [3.584, 0.637, 10.203], [0.056, 1.789, 18.245], [0.902, 6.079, 17.899], [3.627, 1.414, 14.916], [7.63, 6.144, 16.319], [1.204, 4.183, 16.649], [10.308, 9.063, 13.421], [3.42, 4.616, 16.115], [10.457, 1.152, 15.255], [5.569, 9.462, 18.101]]}, "structure_after_r2SCAN": {"cell_angstrom": [10.5, 10.5, 29.0], "elements": "O O O Si O Si Si Si O O O O O O Si O Si Si O O O O O O Si O Si O O Si Si Si O Si O O O Si Si O O O O O O O O Si O O O Si O Si O O O O O O Si O Si O Si O Si O Si O Si O O O O O O O Hf O O O O O O Hf Hf Hf O Hf O Hf O O Hf O O O O O O O O O O Hf O O Hf O O O O Hf O Hf Hf O O O O Hf O Hf O O Hf O O O Hf Hf O O Hf Hf Hf Hf O Hf Hf O O Hf Tb O O O O Ti O Tb O O Tb O O O Tb Ti Tb O O Tb O", "tags": "101000111111111001111000110001010101111100111011101011100000001001110000112112112122122211111222121211211222112211112222212112211111212222212221111111111111111111111", "positions_angstrom": [[1.944, 8.246, 11.912], [4.009, 0.845, 5.769], [0.779, 0.147, 11.513], [4.506, 9.771, 5.884], [3.148, 3.468, 6.236], [2.521, 4.906, 6.833], [3.19, 4.926, 9.798], [8.978, 2.942, 9.285], [5.015, 0.099, 12.312], [8.106, 6.361, 13.348], [1.301, 2.711, 12.092], [9.809, 1.371, 13.184], [2.036, 5.68, 10.648], [1.698, 2.343, 14.662], [6.48, 0.552, 12.981], [4.399, 2.02, 8.129], [7.486, 9.611, 6.076], [4.032, 2.092, 9.716], [6.122, 1.231, 14.412], [2.987, 3.321, 9.951], [4.375, 8.352, 10.934], [7.993, 0.663, 5.934], [10.472, 0.589, 6.319], [8.596, 8.468, 5.661], [4.65, 9.98, 10.832], [6.533, 6.844, 11.407], [9.773, 7.464, 6.217], [3.448, 8.718, 5.173], [9.188, 4.302, 8.347], [1.116, 9.464, 12.585], [3.411, 1.947, 6.832], [6.724, 5.778, 12.74], [0.634, 7.739, 5.328], [0.096, 1.64, 11.81], [2.069, 1.305, 7.49], [2.001, 9.988, 13.85], [-0.05, 6.599, 11.966], [9.776, 0.058, 18.516], [1.784, 3.454, 13.423], [7.577, 3.303, 9.968], [2.666, 6.396, 6.125], [0.243, 10.16, 8.714], [9.015, 8.693, 10.073], [5.248, 2.549, 10.661], [3.28, 4.014, 13.211], [9.349, 5.873, 6.144], [5.903, 9.932, 9.78], [1.237, 7.027, 11.068], [0.995, 7.803, 9.709], [8.902, 1.745, 8.213], [7.203, 1.624, 12.016], [9.834, 4.478, 6.858], [4.535, 5.62, 10.417], [6.683, 2.959, 11.24], [9.902, 2.344, 10.493], [1.863, 9.152, 7.013], [10.144, 7.732, 7.794], [6.03, 9.548, 5.303], [9.42, 3.087, 6.053], [0.948, 4.583, 7.007], [9.185, 1.55, 6.612], [3.348, 5.159, 8.19], [5.252, 7.059, 10.378], [7.209, 9.273, 7.638], [2.166, 7.961, 5.899], [6.912, 2.344, 17.379], [10.269, 8.656, 9.102], [6.694, 4.25, 12.211], [1.078, 0.036, 7.374], [4.611, 9.432, 7.482], [5.838, 8.989, 8.436], [5.655, 7.423, 8.825], [2.302, 2.937, 17.873], [9.601, 5.729, 15.564], [1.504, 3.744, 23.402], [3.94, 7.016, 16.033], [8.216, 0.11, 18.914], [3.943, 0.235, 23.451], [3.68, 5.627, 14.458], [8.553, 5.396, 17.661], [1.539, 1.998, 21.445], [8.286, 0.358, 15.807], [1.503, 0.244, 23.398], [6.756, 7.239, 23.402], [7.096, 4.056, 15.339], [5.381, 3.739, 21.928], [0.133, 3.741, 21.926], [8.049, 5.488, 23.026], [0.658, 3.784, 19.818], [7.014, 2.21, 19.378], [2.681, 0.252, 19.146], [1.686, 5.576, 19.358], [9.47, 2.692, 15.749], [3.946, 3.737, 23.452], [5.38, 0.237, 21.929], [9.194, 0.24, 23.454], [4.439, 1.564, 16.663], [1.541, 8.989, 21.444], [0.213, 0.132, 19.878], [9.197, 3.739, 23.452], [7.231, 9.637, 13.244], [8.166, 7.519, 18.954], [9.512, 1.992, 21.636], [5.514, 6.049, 13.764], [8.105, 3.789, 19.641], [8.047, 8.987, 23.027], [9.517, 8.992, 21.638], [4.264, 1.987, 21.638], [6.807, 9.03, 19.34], [3.474, 5.285, 18.513], [6.791, 5.49, 21.443], [9.515, 5.49, 21.633], [2.921, 7.354, 19.688], [3.896, -0.067, 17.544], [5.51, 3.534, 19.639], [2.537, 8.54, 15.522], [8.046, 1.989, 23.029], [4.266, 8.986, 21.636], [6.792, 8.984, 21.445], [6.756, 3.741, 23.399], [1.505, 7.238, 23.396], [0.128, 6.648, 14.079], [1.542, 5.486, 21.44], [9.74, 7.162, 17.344], [0.479, 7.938, 15.745], [4.266, 5.487, 21.636], [0.13, 0.243, 21.928], [5.688, 7.238, 19.748], [0.876, 4.676, 14.041], [5.727, 0.297, 19.76], [1.64, 8.856, 19.344], [1.377, 1.962, 19.218], [9.197, 7.238, 23.448], [2.227, 0.065, 16.25], [0.133, 7.238, 21.924], [5.384, 7.237, 21.929], [2.797, 5.486, 23.024], [2.796, 1.989, 23.027], [3.946, 7.236, 23.452], [7.222, 5.576, 19.228], [2.797, 8.986, 23.026], [6.789, 1.988, 21.446], [6.753, 0.238, 23.399], [4.324, 7.042, 18.094], [4.54, 3.646, 17.47], [7.894, 7.573, 16.149], [2.821, 8.557, 17.615], [2.187, 6.954, 14.127], [6.005, 5.644, 17.554], [7.726, 2.235, 15.756], [0.372, 7.231, 19.725], [6.697, 9.343, 15.526], [4.395, 9.601, 15.397], [-0.155, 9.152, 17.94], [8.484, 8.202, 12.025], [3.591, 0.578, 10.23], [-0.058, 1.36, 17.805], [0.792, 5.799, 17.586], [3.65, 1.069, 14.639], [7.7, 5.608, 16.041], [0.852, 3.945, 16.271], [10.262, 8.82, 13.292], [3.234, 4.381, 15.858], [10.491, 0.705, 15.154], [5.569, 9.018, 17.71]]}, "notes_on_the_results": {"known_limit": "Where our DFT code holds a lanthanide's 4f shell in the core, it uses pslibrary's PAW files with an added f projector. That projector was set by agreement with VASP, so a repeat in VASP isn't wholly independent. "}, "run_times": ["melt and quench of 2 cells with the learned potential PET-MAD, 64 runs (165 atoms): 2,053 to 5,616 s each on 4 vCPUs (AMD EPYC, Intel Xeon).", "r²SCAN relaxation in our DFT code, 128 runs (165 atoms): 130 to 933 s each on 16 vCPUs (AMD EPYC, Intel Xeon).", "HSE06 single point in our DFT code, 4 runs (165 atoms): 661 to 766 s each on 16 vCPUs (AMD EPYC)."]}